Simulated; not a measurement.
{"formula": "Cu5Zn7Ga", "space_group": "Imm2", "property": "electric field gradients and quadrupole couplings", "method": {"name": "r²SCAN", "program": "dft", "known_error": "In our tests on 74 crystals, 83 quadrupole couplings of various elements lay typically 10% from the measured ones, and within 25% four times in five, though small ones can be far off."}, "notes": ["The gradients are for atoms at rest. Vzz is the tensor's principal value of largest size. A coupling is the size of eQVzz/h, for the isotope's tabulated quadrupole moment Q (Stone, IAEA, INDC(NDS)-0833, 2021). A site's number counts its element's sites in the structure's order."], "caution": "Some of these results are doubtful; see the notes after them.", "values": {"sites": {"Cu1": {"Vzz_1e21_V_per_m2": -5.54, "asymmetry": 0.32, "Vzz_axis": "along b", "isotope": "63Cu", "quadrupole_coupling_size_MHz": 29.4, "highest_NQR_line_MHz": 15.0}, "Cu2": {"Vzz_1e21_V_per_m2": -4.06, "asymmetry": 0.25, "Vzz_axis": "at 34° to its shortest bond (to Zn)", "isotope": "63Cu", "quadrupole_coupling_size_MHz": 21.6, "highest_NQR_line_MHz": 10.9}, "Zn1": {"Vzz_1e21_V_per_m2": -6.93, "asymmetry": 0.24, "isotope": "67Zn", "quadrupole_coupling_size_MHz": 20.4, "highest_NQR_line_MHz": 6.06}, "Zn2": {"Vzz_1e21_V_per_m2": 3.46, "asymmetry": 0.7, "isotope": "67Zn", "quadrupole_coupling_size_MHz": 10.2, "highest_NQR_line_MHz": 2.84}, "Zn3": {"Vzz_1e21_V_per_m2": -2.49, "asymmetry": 0.53, "isotope": "67Zn", "quadrupole_coupling_size_MHz": 7.35, "highest_NQR_line_MHz": 2.1}, "Zn4": {"Vzz_1e21_V_per_m2": -5.76, "asymmetry": 0.09, "isotope": "67Zn", "quadrupole_coupling_size_MHz": 17.0, "highest_NQR_line_MHz": 5.09}, "Zn5": {"Vzz_1e21_V_per_m2": -5.86, "asymmetry": 0.18, "isotope": "67Zn", "quadrupole_coupling_size_MHz": 17.3, "highest_NQR_line_MHz": 5.15}, "Ga": {"Vzz_1e21_V_per_m2": 11.4, "asymmetry": 0.04, "isotope": "69Ga", "quadrupole_coupling_size_MHz": 47.2, "highest_NQR_line_MHz": 23.6}}}, "structure": {"cell": {"a": 4.9, "b": 8.412, "c": 8.628}, "sites": [["Cu", "2a", 0, 0, 0], ["Cu", "8e", 0.2455, 0.2565, 0.0029], ["Zn", "2a", 0, 0, 0.505], ["Zn", "2b", 0, 0.5, 0.1616], ["Zn", "2b", 0, 0.5, 0.8544], ["Zn", "4d", 0, 0.1726, 0.2498], ["Zn", "4d", 0, 0.1739, 0.7571], ["Ga", "2b", 0, 0.5, 0.5325]], "relaxed_in": "r²SCAN", "starting_structure": "a calculated one from the Alexandria database"}, "ground_state": {"method": "r²SCAN", "program": "dft", "energy_above_hull_meV_per_atom": 82, "magnetic_order": "none"}, "notes_on_the_results": {"notes": ["At Cu2, a coarser mesh of k-points changes the gradient by 7%.", "By Löwdin's projections, Cu1's d orbitals hold 9.77 electrons, and dxy + dx²−y² − (dxz + dyz)/2 − dz² is −0.01, with z along the axis of Vzz; Cu2's d orbitals hold 9.79 electrons, and dxy + dx²−y² − (dxz + dyz)/2 − dz² is +0.01, with z along the axis of Vzz. These counts move charge from anions to cations, so they compare only between sites with like neighbours, and to about 0.03 electron. A positive imbalance makes Vzz more positive, but uneven p orbitals, which aren't counted, often outweigh it.", "At Zn1, Zn2, Zn3, Zn4, Zn5 and Ga, a coarser mesh of k-points may change the gradient by up to a quarter, or by 0.04 × 10²¹ V/m² where it is small.", "The remaining notes are on the crystal's structure and ground state.", "The crystal's relaxation began in space group Cm with 13 atoms in the primitive cell, and ended within 0.03 Å of the higher symmetry of space group Imm2."]}, "run_times": {"this_property": ["r²SCAN single point with electric field gradients, 2 runs (13 atoms): 56 s (1,215 k-points) and 87 s (500 k-points) on 16 vCPUs.", "r²SCAN single point (13 atoms, 500 k-points): 75 s on 16 vCPUs (Intel Xeon).", "Together these used 58 vCPU-minutes."]}}